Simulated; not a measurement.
{"material": "amorphous Ti₄₇Zr₂₇Ni₂₆", "nominal_atomic_percent": {"Ni": 26.0, "Ti": 47.0, "Zr": 27.0}, "how_its_cells_were_made": "The learned potential PET-MAD-S 1.6 cooled 6 melts of about 100 atoms (starting temperature 1600 to 1900 K) at 13 to 15 K/ps, with its pressure corrected to DFT's, to 45% of their starting temperature, and then to 300 K in a few ps. VASP, in r²SCAN at one k-point, without spin, then relaxed each glass's atoms and volume at 0 K. So fast a quench leaves more disorder than a real glass has, and the composition may really crystallise or unmix.", "cell": "Number 3 of 6. One cell's values scatter about the glass's.", "atoms_in_the_cell": {"Ni": 26, "Ti": 47, "Zr": 27}, "structure": {"method": "A learned potential's quench, relaxed in r²SCAN by VASP.", "cubic_cell_side_angstrom": 11.93, "positions_angstrom": {"Ni": [[7.33, 0.62, 7.29], [11.46, 3.57, 7.22], [5.52, 8.7, 6.55], [5.24, 2.57, 3.82], [9.95, 9.25, 0.09], [10.77, 8.41, 7.39], [3.49, 9.56, 7.6], [7.89, 5.12, 5.94], [8.48, 11.31, 0.73], [2.4, 11.18, 5.73], [8.87, 10.65, 10.26], [3.74, 0.78, 10.71], [1.99, 9.0, 0.88], [4.64, 5.05, 8.24], [1.74, 6.59, 1.33], [5.3, 0.88, 8.76], [6.02, 7.87, 4.13], [6.89, 6.9, 10.84], [1.43, 2.35, 8.31], [4.57, 10.5, 9.69], [3.85, 3.06, 11.57], [7.36, 4.71, 11.71], [3.81, 8.24, 2.29], [3.11, 6.81, 9.31], [10.98, 6.38, 10.2], [6.21, 0.93, 5.16]], "Ti": [[2.96, 2.95, 3.38], [11.52, 10.14, 1.75], [3.9, 7.52, 11.89], [11.08, 2.63, 0.02], [0.18, 7.97, 11.67], [0.61, 6.64, 5.83], [8.45, 2.03, 0.3], [11.19, 1.37, 9.44], [9.83, 0.64, 2.56], [1.59, 1.96, 10.82], [7.9, 7.76, 6.73], [2.44, 10.64, 2.65], [1.04, 9.48, 6.85], [8.84, 4.65, 1.76], [3.86, 5.16, 1.69], [3.19, 1.82, 6.14], [10.75, 1.87, 4.75], [3.83, 2.79, 9.07], [8.62, 0.46, 5.16], [0.74, 7.33, 8.64], [5.05, 5.18, 10.79], [0.99, 3.4, 5.31], [8.1, 6.7, 3.93], [0.52, 0.86, 1.7], [4.82, 11.48, 6.76], [1.43, 11.17, 11.68], [5.54, 6.28, 6.21], [1.38, 0.72, 4.2], [3.43, 1.13, 1.32], [1.36, 5.35, 3.29], [3.0, 7.31, 6.77], [4.32, 0.15, 4.0], [11.86, 4.1, 9.7], [3.84, 6.7, 4.04], [5.62, 9.74, 2.56], [3.6, 4.5, 5.42], [8.49, 0.93, 9.5], [6.52, 2.78, 9.89], [3.86, 9.37, 4.94], [1.66, 3.45, 1.16], [11.43, 3.3, 2.71], [10.57, 11.87, 11.75], [10.2, 8.01, 5.13], [2.42, 9.09, 9.9], [11.43, 5.25, 0.54], [5.99, 4.87, 3.84], [9.13, 6.91, 0.1]], "Zr": [[11.26, 10.64, 4.6], [10.2, 5.85, 7.56], [6.33, 6.72, 1.57], [7.05, 9.28, 11.67], [8.67, 9.52, 2.68], [6.83, 0.38, 2.5], [2.15, 5.31, 10.94], [6.84, 10.41, 8.51], [9.59, 10.72, 7.38], [0.02, 0.7, 6.84], [9.1, 2.71, 7.22], [1.34, 8.3, 3.56], [2.02, 4.76, 7.77], [4.17, 10.43, 0.25], [5.95, 3.03, 6.64], [9.2, 4.12, 10.21], [2.4, 11.81, 8.65], [7.22, 5.49, 8.55], [5.92, 3.12, 1.24], [10.68, 7.09, 2.47], [8.1, 2.91, 3.97], [7.07, 10.15, 5.15], [10.32, 4.94, 4.71], [5.3, 7.91, 9.06], [6.25, 0.36, 11.33], [9.02, 8.14, 9.38], [11.65, 10.12, 9.57]]}}, "density": {"method": "The volume that VASP's r²SCAN gave after the learned potential's quench.", "known_error": "Against 31 measured amorphous metals it was 3% high on average, and its root-mean-square error in a change was 9%.", "g_per_cm3": 6.1}, "resistivity": {"method": "Calculated by the Kubo–Greenwood formula, in r²SCAN without spin, by our plane-wave PAW DFT code, at 500 eV on a shifted 3×3×3 mesh. The formula's delta function is broadened to a half-width of 0.1 eV at 1/e of its height. The conductivity is averaged over the axes. The structure is VASP's relaxed one, with no thermal motion, so the temperature enters only by the Fermi function. Spin–orbit coupling, localisation beyond the cell, and a real sample's impurities, voids and surfaces are left out.", "known_error": "It narrowly missed our bar on 93 measured amorphous metals with under 40% of Mn, Fe and Co. It was about 10% low on average, and the root-mean-square error of the logarithm was 26% (32% among films), against 53% for one constant. By a split made afterwards, the 71 that are based on transition metals give 21% against 28%, with 83% of clearly different pairs in the right order, where our bar is 85%. All ten that measure over 300 µΩ cm came out at 0.4 to 0.7 of that. Only one of the 93 held nitrogen, and none was a boride or phosphide of an early transition metal.", "cautions": ["Some of these results are doubtful; see the notes after them."], "at_300_k_microohm_cm": 186.0, "at_other_broadenings_microohm_cm": {"0.05 eV": 193.0, "0.2 eV": 173.0, "0.4 eV": 160.0}, "notes_on_the_results": {"cautions": ["In this cell, the program found no broadening at which the conductivity is level at 300 K.", "Among the checked alloys that were calculated at 100 to 200 µΩ cm, one constant did as well as this method (22%), so a small difference from another such alloy may not be real."]}}, "density_of_states": {"method": "Our sums over the same levels, in r²SCAN without spin, by our plane-wave PAW DFT code, each broadened by exp(−x²/s²) with s = 0.15 eV, and counting both spins.", "known_error": "It wasn't checked against measurements. A measured Sommerfeld coefficient is larger than the bare one, by the electrons' coupling to vibrations and spins.", "at_the_fermi_level_per_ev_and_atom": 1.1}, "run_times": ["r²SCAN ground state and Kubo–Greenwood sums in our DFT code (100 atoms): 353 s on 16 vCPUs (AMD EPYC)."]}